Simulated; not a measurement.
{"formula": "Yb5Pt2", "space_group": "C2/c", "property": "Bader charges", "method": {"name": "r²SCAN, with Bader's analysis of the density", "program": "our DFT code", "known_error": "In our tests on over 100 crystals, our DFT code's and VASP's mean charges of an element differed by 0.01 e in the median, and by about 0.3 e at most, in perchlorates, where our DFT code's match a calculation with all the electrons."}, "notes": ["Sites are numbered by element in the order of the structure's list, and are given only where an element's atoms differ by 0.05 e or more.", "A Bader charge is not an oxidation state: in a salt it's usually smaller, and in an alloy it also counts how the atoms share the space.", "Our own script averages the atoms' charges, and gives any maximum of the density on a bond between two like atoms of a non-metal or metalloid to those atoms.", "Electrons between the atoms, as in an electride, count as an atom's unless the density has a maximum there.", "The values leave out spin–orbit coupling.", "The remaining notes are on the crystal's structure and ground state.", "r²SCAN binds trivalent Yb too weakly, by about 0.6 eV for each Yb atom beyond its usual error, and divalent YbCl₂ by 0.4, in our tests against measurement. It also puts Yb's filled 4f levels too high, which narrows the gap of a compound of divalent Yb or closes it."], "caution": "The crystal's structure or ground state is in some doubt; see the notes after the results.", "structure": {"cell": {"a": 15.713, "b": 6.432, "c": 7.465, "beta": 97.54}, "sites": [["Yb", "4e", 0, 0.0829, 0.25], ["Yb", "8f", 0.0898, 0.3852, 0.9211], ["Yb", "8f", 0.2189, 0.08, 0.3185], ["Pt", "8f", 0.1096, 0.2081, 0.5813]], "relaxed_in": "r²SCAN", "starting_structure": "a calculated one from the Materials Project"}, "values": {"mean_charges_e": {"Yb": 1.0, "Pt": -2.51}, "charges_of_unlike_sites_e": {"Yb1": 1.14, "Yb2": 1.02, "Yb3": 0.92}, "mean_basin_volumes_Å3": {"Yb": 22.1, "Pt": 38.1}}, "ground_state": {"method": "r²SCAN", "program": "our DFT code", "energy_above_hull_meV_per_atom": 0, "magnetic_order": "none"}, "notes_on_the_results": {"notes": ["The remaining notes are on the crystal's structure and ground state.", "Spin–orbit coupling takes the ground state's density of states at the Fermi level from 0.87 to 4.87 per eV per atom. So large a change may come from a sharp peak, and is then unreliable."]}, "run_times": {"this_property": ["Our DFT code, r²SCAN single point with Bader charges (14 atoms, 240 k-points): 44 s on 16 vCPUs (AMD EPYC)."]}}